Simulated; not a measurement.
{"series": "Capture at the (-1/-2) level of v_Si in SiGe, ordered as zinc blende (the real alloy is random), alone and with a neighbouring defect", "what_changes": "the neighbour", "about": "These values are gathered from the members' own records, and the series may have further members that aren't given here. A pair of members is compared in the methods that have both. The methods disagree on it if two put it in opposite orders, each by more than any stated margin, and it's otherwise too close to tell if one is within that margin. Signs are counted likewise. A percentage is null where the mean size is within the margin. Agreement between methods doesn't show that they're right.", "quantities": [{"quantity": "the level above the valence band, in eV", "methods_and_checks": ["DFT, in supercells of 120 to 224 sites, with the screened hybrid HSE06, r²SCAN with 1/ε∞ of exact exchange (DD-r²SCAN), the middle-range hybrid HISS and plain r²SCAN. Each has its own band edges and its own curves, along the line between the two charges' minima. A small v is a vacancy. HSE06's levels passed their lab check, missing 55 measured ones, mostly in Si, Ge and GaN, by 0.13 eV on average (10% of the gap), while HISS's and r²SCAN's failed it. HSE06's differences within a host missed by 0.14 eV, nearly their own mean size, its only three in oxides were about 0.4 eV too shallow, and no gate oxide or silicon nitride was checked."], "members": [{"member": "v_Si", "note": "Its own record has further notes.", "HSE06": 0.84, "HISS": 1.16, "r²SCAN": 0.61}, {"member": "v_Ge–v_Si", "note": "Its own record has further notes.", "HSE06": 0.66, "DD-r²SCAN": 0.61, "HISS": 0.83, "r²SCAN": 0.48}, {"member": "v_Si–H_i", "note": "Its own record has further notes.", "HSE06": 0.86, "DD-r²SCAN": 0.86, "HISS": 1.14, "r²SCAN": 0.66}, {"member": "B_Ge–v_Si", "note": "Its own record has further notes.", "HSE06": 0.86, "DD-r²SCAN": 0.86, "HISS": 1.16, "r²SCAN": 0.65}, {"member": "B_Si–v_Si", "note": "Its own record has further notes.", "HSE06": 0.82, "HISS": 1.11, "r²SCAN": 0.59}, {"member": "C_Si–v_Si", "note": "Its own record has further notes."}, {"member": "v_Si–O_i", "note": "Its own record has further notes. The search for starts, in HSE06 or r²SCAN, met a state well under its own lowest v_Si–O_i(-1), at this charge or another, in which the host had rearranged further or another defect had formed. That state wasn't taken as a start. The search for starts, in HSE06 or r²SCAN, met a state well under its own lowest v_Si–O_i(-2), at this charge or another, in which the host had rearranged further or another defect had formed. That state wasn't taken as a start.", "HSE06": 0.86, "HISS": 1.1, "r²SCAN": 0.69}, {"member": "v_Si–F_i", "note": "Its own record has further notes. It's outside the gap in r²SCAN. The search for starts, in HSE06 or r²SCAN, met a state well under its own lowest v_Si–F_i(-1), at this charge or another, in which the host had rearranged further or another defect had formed. That state wasn't taken as a start. The search for starts, in HSE06 or r²SCAN, met a state well under its own lowest v_Si–F_i(-2), at this charge or another, in which the host had rearranged further or another defect had formed. That state wasn't taken as a start.", "HSE06": 1.02, "DD-r²SCAN": 1.01, "r²SCAN": 0.81}, {"member": "P_Ge–v_Si", "note": "Its own record has further notes.", "HSE06": 0.86, "DD-r²SCAN": 0.86, "HISS": 1.15, "r²SCAN": 0.65}, {"member": "P_Si–v_Si", "note": "Its own record has further notes. The search for starts, in HSE06 or r²SCAN, met a state well under its own lowest P_Si–v_Si(-1), at this charge or another, in which the host had rearranged further or another defect had formed. That state wasn't taken as a start.", "HSE06": 0.82, "DD-r²SCAN": 0.84, "r²SCAN": 0.63}, {"member": "Ga_Si–v_Si", "note": "Its own record has further notes. The search for starts, in HSE06 or r²SCAN, met a state well under its own lowest Ga_Si–v_Si(-1), at this charge or another, in which the host had rearranged further or another defect had formed. That state wasn't taken as a start.", "HSE06": 0.69, "HISS": 0.84, "r²SCAN": 0.51}, {"member": "Sn_Ge–v_Si", "note": "Its own record has further notes. In Sn_Ge–v_Si(-2), Sn has left its site.", "HISS": 0.86, "r²SCAN": 0.52}]}, {"quantity": "the mean of the two charges' relaxation energies, in eV", "methods_and_checks": ["DFT, in supercells of 120 to 224 sites, with the screened hybrid HSE06, r²SCAN with 1/ε∞ of exact exchange (DD-r²SCAN), the middle-range hybrid HISS and plain r²SCAN. Each has its own band edges and its own curves, along the line between the two charges' minima. A small v is a vacancy. These missed their lab check: 20 in HSE06, mostly in GaN, were too large by 0.17 eV on average (53% of their mean), as an offset and not a factor, though changes within a host were good to 28%."], "members": [{"member": "v_Si", "note": "Its own record has further notes.", "HSE06": 0.17, "DD-r²SCAN": 0.17, "HISS": 0.18}, {"member": "v_Ge–v_Si", "note": "Its own record has further notes.", "HSE06": 0.12, "DD-r²SCAN": 0.07, "r²SCAN": 0.03}, {"member": "v_Si–H_i", "note": "Its own record has further notes.", "HSE06": 0.16, "DD-r²SCAN": 0.15, "HISS": 0.18}, {"member": "B_Ge–v_Si", "note": "Its own record has further notes.", "HSE06": 0.16, "HISS": 0.18, "r²SCAN": 0.09}, {"member": "B_Si–v_Si", "note": "Its own record has further notes.", "HSE06": 0.18, "r²SCAN": 0.1}, {"member": "C_Si–v_Si", "note": "Its own record has further notes.", "DD-r²SCAN": 0.19, "r²SCAN": 0.1}, {"member": "v_Si–O_i", "note": "Its own record has further notes.", "HSE06": 0.15, "HISS": 0.16, "r²SCAN": 0.12}, {"member": "v_Si–F_i", "note": "Its own record has further notes.", "HSE06": 0.16, "DD-r²SCAN": 0.15}, {"member": "P_Ge–v_Si", "note": "Its own record has further notes.", "HSE06": 0.16, "DD-r²SCAN": 0.15, "HISS": 0.18}, {"member": "P_Si–v_Si", "note": "Its own record has further notes.", "HSE06": 0.17, "DD-r²SCAN": 0.17, "HISS": 0.21, "r²SCAN": 0.12}, {"member": "Ga_Si–v_Si", "note": "Its own record has further notes.", "HSE06": 0.12, "DD-r²SCAN": 0.09, "r²SCAN": 0.06}, {"member": "Sn_Ge–v_Si", "note": "Its own record has further notes. In Sn_Ge–v_Si(-2), Sn has left its site.", "HSE06": 0.06, "DD-r²SCAN": 0.06, "r²SCAN": 0.03}]}, {"quantity": "the classical barrier to capturing an electron, in eV, where the level is in the gap and the curves give one under 2.5", "methods_and_checks": ["DFT, in supercells of 120 to 224 sites, with the screened hybrid HSE06, r²SCAN with 1/ε∞ of exact exchange (DD-r²SCAN), the middle-range hybrid HISS and plain r²SCAN. Each has its own band edges and its own curves, along the line between the two charges' minima. A small v is a vacancy. These missed their lab check: half of 16 in HSE06 were 0.12 to 2.3 eV where the measured activation energy is under 0.09, so a high one doesn't show that the real capture is slow."], "members": [{"member": "v_Si", "note": "Its own record has further notes. DD-r²SCAN's and HISS's rest on an extended curve.", "DD-r²SCAN": 0.02, "HISS": 0.0, "r²SCAN": 0.04}, {"member": "v_Ge–v_Si", "note": "Its own record has further notes. HSE06's, DD-r²SCAN's, HISS's and r²SCAN's rest on an extended curve."}, {"member": "v_Si–H_i", "note": "Its own record has further notes. HSE06's, DD-r²SCAN's and HISS's rest on an extended curve.", "HSE06": 0.02, "DD-r²SCAN": 0.02, "HISS": 0.0, "r²SCAN": 0.0}, {"member": "B_Ge–v_Si", "note": "Its own record has further notes. HSE06's, DD-r²SCAN's and HISS's rest on an extended curve.", "HSE06": 0.01, "DD-r²SCAN": 0.01, "HISS": 0.0}, {"member": "B_Si–v_Si", "note": "Its own record has further notes."}, {"member": "C_Si–v_Si", "note": "Its own record has further notes. DD-r²SCAN's and r²SCAN's rest on an extended curve.", "HSE06": 0.09, "DD-r²SCAN": 0.01, "r²SCAN": 0.03}, {"member": "v_Si–O_i", "note": "Its own record has further notes.", "HSE06": 0.01, "DD-r²SCAN": 0.01, "HISS": 0.01, "r²SCAN": 0.0}, {"member": "v_Si–F_i", "note": "Its own record has further notes.", "HSE06": 0.01, "DD-r²SCAN": 0.01}, {"member": "P_Ge–v_Si", "note": "Its own record has further notes. HSE06's, DD-r²SCAN's and HISS's rest on an extended curve.", "HSE06": 0.01, "DD-r²SCAN": 0.02, "HISS": 0.0, "r²SCAN": 0.0}, {"member": "P_Si–v_Si", "note": "Its own record has further notes. HSE06's, DD-r²SCAN's, HISS's and r²SCAN's rest on an extended curve.", "HSE06": 0.03, "DD-r²SCAN": 0.02, "HISS": 0.0, "r²SCAN": 0.0}, {"member": "Ga_Si–v_Si", "note": "Its own record has further notes. HSE06's, DD-r²SCAN's, HISS's and r²SCAN's rest on an extended curve."}, {"member": "Sn_Ge–v_Si", "note": "Its own record has further notes. In Sn_Ge–v_Si(-2), Sn has left its site. HISS's rests on an extended curve.", "HISS": 0.03}]}, {"quantity": "the classical barrier to capturing a hole, in eV, where the level is in the gap and the curves give one under 2.5", "methods_and_checks": ["DFT, in supercells of 120 to 224 sites, with the screened hybrid HSE06, r²SCAN with 1/ε∞ of exact exchange (DD-r²SCAN), the middle-range hybrid HISS and plain r²SCAN. Each has its own band edges and its own curves, along the line between the two charges' minima. A small v is a vacancy. These missed their lab check: half of 16 in HSE06 were 0.12 to 2.3 eV where the measured activation energy is under 0.09, so a high one doesn't show that the real capture is slow."], "members": [{"member": "v_Si", "note": "Its own record has further notes. HSE06's is 0.7 to 1.4, by where the extension begins. DD-r²SCAN's and r²SCAN's rest on an extended curve. In HSE06 the range of the hole's barrier includes an extension from a point at which two orbitals seem to mix, which tends to be too high."}, {"member": "v_Ge–v_Si", "note": "Its own record has further notes. HSE06's is not found, as the level stops moving."}, {"member": "v_Si–H_i", "note": "Its own record has further notes. HSE06's, DD-r²SCAN's, HISS's and r²SCAN's rest on an extended curve."}, {"member": "B_Ge–v_Si", "note": "Its own record has further notes. HSE06's and DD-r²SCAN's rest on an extended curve."}, {"member": "B_Si–v_Si", "note": "Its own record has further notes. HSE06's, HISS's and r²SCAN's rest on an extended curve."}, {"member": "C_Si–v_Si", "note": "Its own record has further notes. HSE06's is 0.9 to over 2.5, by where the extension begins. r²SCAN's rests on an extended curve. In HSE06 the range of the hole's barrier includes an extension from a point at which two orbitals seem to mix, which tends to be too high."}, {"member": "v_Si–O_i", "note": "Its own record has further notes. HSE06's, DD-r²SCAN's and HISS's rest on an extended curve."}, {"member": "v_Si–F_i", "note": "Its own record has further notes. HSE06's and DD-r²SCAN's rest on an extended curve."}, {"member": "P_Ge–v_Si", "note": "Its own record has further notes. HSE06's and DD-r²SCAN's rest on an extended curve."}, {"member": "P_Si–v_Si", "note": "Its own record has further notes. HSE06's, DD-r²SCAN's and HISS's rest on an extended curve."}, {"member": "Ga_Si–v_Si", "note": "Its own record has further notes. HSE06's is 0.7 to over 2.5, by where the extension begins. In HSE06 the range of the hole's barrier includes an extension from a point at which two orbitals seem to mix, which tends to be too high."}, {"member": "Sn_Ge–v_Si", "note": "Its own record has further notes. In Sn_Ge–v_Si(-2), Sn has left its site. HSE06's is not found, as the level stops moving."}]}]}